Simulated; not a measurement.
{"material": "amorphous SiO₂/largely crystalline HfO₂ with an oxide layer of 50% B and 50% V", "family": "dipole layers between amorphous silica and largely crystalline hafnia", "design": {"dopant": "B", "codopant": "V", "share": 50}, "added_cations_1e14_per_cm2": {"B": 3.63, "V": 3.63}, "method": "Learned potentials made this structure. NEP89 quenched the two films, and PET-MAD relaxed them, and then, with every mass set to 25 u, melted the middle of the stack at 5000 K, held it at 3200 K for 4.5 ps, cooled it to 1400 K in 9 ps and then to 100 K, and relaxed it. r²SCAN at 500 eV (PAW, Γ point, dipole correction) then relaxed it for up to 12 steps, towards 0.12 eV/Å. Atoms tagged 0 stayed where the potentials put them, and those tagged 2 moved as one body. The undoped stacks' and crystalline oxides' values were calculated beforehand in the DFT code, with the same PAW files. A threshold shift is the vacuum step of a blank, which is the same stack with a layer of HfO₂, less this stack's.", "check_against_measurements": "This method missed its check: for six elements, differences between mean shifts were 0.32 V off, where 0.25 was allowed and predicting no change gives 0.44. That supports a large change's direction, and not its size. The other quantities are unchecked. No measured shift was compared for B. No measured shift was compared for V.", "limits": "There is no silicon channel, gate metal or fixed charge, and the layer was put at the interface by hand. The potentials have no explicit long-range electrostatics. PET-MAD's energies favour large dipoles more than r²SCAN's do, so it probably exaggerates differences between layers. The slab's free faces can set its gap. The melt's height is fixed by an assumed volume for each oxide, which the added thickness mostly repeats.", "note": "This is one small glass. Its step scatters from glass to glass by 0.6 to 1.2 V, depending on the layer, so only the mean of many is a prediction. A state's shares are as the DFT code divides it among the atoms, and another division would give other shares.", "zero_of_the_shifts": "The blank only adds HfO₂ to HfO₂, which should shift nothing, yet its vacuum step lies 0.26 ± 0.05 V from that of the stack with no layer, for an unknown cause. So the zero of these shifts is unsure by about that much, and those from the blank were mostly more negative than the measured ones. This layer's mean shift is negative from the blank and positive from the stack with no layer, so the calculation doesn't show which way it moves a threshold.", "threshold_shift_of_all_cells_V": {"mean": -0.164, "standard_error": 0.074, "cells": 119, "mean_from_the_stack_with_no_layer": 0.111}, "left_out_of_the_mean_because": "the gap was under 0.2 eV", "r2SCAN": {"vacuum_step_hafnia_less_silica_eV": -2.908, "slab_gap_eV": 0.049, "highest_filled_state_shares": {"O": 0.95, "Si": 0.04, "Hf": 0.0, "B": 0.0, "V": 0.01}, "lowest_empty_state_shares": {"O": 0.24, "Si": 0.0, "Hf": 0.02, "B": 0.01, "V": 0.73}, "threshold_shift_V": 1.213, "largest_force_left_eV_per_angstrom": 0.101, "dopants": {"B": {"effective_coordination_number": 2.94, "oxygen_bond_angstrom": 1.371, "share_of_its_oxygens_on_Si": 0.18, "share_of_its_oxygens_on_Hf": 0.64}, "V": {"effective_coordination_number": 3.83, "oxygen_bond_angstrom": 1.71, "share_of_its_oxygens_on_Si": 0.07, "share_of_its_oxygens_on_Hf": 0.73}}, "Si_O_Si_bridges": 45, "oxygens_on_one_Si": 7, "O_O_bonds": 0}, "structure_from_the_learned_potentials": {"cell_angstrom": [10.5, 10.5, 29.0], "elements": "O O O O O Si Si O O O O O O O Si O O Si O O O Si Si Si Si O O Si O O O Si O Si O O O O O O O Si O O O Si O Si O O Si Si O O Si O Si O O Si Si O O O Si O Si O O Si O Si O O O O Hf Hf O Hf Hf O O O O O O O O Hf O O Hf Hf O Hf O Hf Hf O O O Hf O Hf Hf O Hf O Hf O O O O Hf O Hf Hf O Hf O Hf O Hf O O O O O O O O O O O O O O O Hf Hf Hf O O O O O B O O V O O B B O B O O O O V O V O O O V", "tags": "000100001100000111100001011101001111100100100110101111101101001110011110211212212211111222212122211111211222112122121222111211122212112221212112111111111111111111111111", "positions_angstrom": [[8.595, 2.858, 5.044], [7.49, 2.323, 7.355], [4.572, 2.184, 7.639], [5.036, 6.406, 11.784], [8.938, 7.068, 8.296], [7.246, 3.088, 5.946], [4.482, 1.883, 6.05], [7.182, 4.684, 6.228], [6.972, 3.097, 11.259], [5.088, 10.336, 9.159], [0.291, 10.341, 7.709], [3.583, 8.041, 5.592], [9.866, 8.601, 6.003], [5.073, 6.066, 6.157], [10.054, 2.414, 5.647], [9.113, 3.993, 11.948], [2.51, 6.912, 11.312], [4.359, 1.316, 8.999], [2.884, 0.764, 9.22], [5.875, 2.416, 5.366], [7.478, 7.368, 6.194], [3.532, 6.531, 6.196], [8.811, 2.454, 8.277], [5.599, 7.312, 13.017], [6.568, 6.095, 6.731], [8.717, 3.695, 9.294], [2.774, 9.454, 10.8], [3.819, 1.67, 13.517], [2.935, 6.519, 7.717], [3.586, 5.251, 9.733], [10.207, 0.818, 5.309], [3.209, 9.513, 6.18], [5.564, 2.824, 20.375], [10.038, 8.844, 11.478], [7.749, 3.286, 14.454], [0.942, 8.131, 18.38], [8.993, 1.143, 9.205], [2.65, 5.409, 5.383], [6.499, 6.269, 8.352], [4.958, 2.182, 10.223], [4.184, 0.282, 5.805], [2.167, 3.931, 5.924], [1.009, 5.716, 9.475], [8.343, 9.506, 7.821], [10.048, 2.59, 7.257], [7.649, 6.854, 9.347], [5.272, 1.686, 12.791], [9.527, 10.202, 8.719], [7.8, 5.717, 10.519], [0.786, 3.398, 5.22], [3.93, 6.663, 10.539], [2.222, 9.814, 12.234], [10.002, 9.321, 9.949], [4.282, 7.952, 9.665], [1.082, 6.198, 11.041], [2.064, 4.099, 7.558], [3.612, 9.542, 9.342], [0.596, 9.753, 12.286], [1.741, 9.798, 5.585], [8.072, 4.126, 10.697], [8.673, 8.107, 7.027], [3.147, 9.31, 7.782], [10.419, 7.257, 11.452], [6.671, 6.866, 14.185], [7.125, 9.28, 11.369], [3.262, 2.797, 5.519], [2.335, 5.307, 8.629], [7.225, 8.239, 10.104], [6.861, 0.377, 11.167], [6.023, 1.778, 11.351], [8.401, 8.142, 19.022], [0.245, 10.005, 6.119], [3.89, 2.746, 23.889], [3.514, 3.397, 17.09], [5.081, 7.249, 18.365], [1.448, 2.745, 23.95], [8.297, 0.486, 19.935], [2.598, 4.494, 23.524], [9.098, 7.994, 21.935], [6.66, 8.731, 18.357], [0.009, 6.244, 22.425], [9.139, 9.749, 23.885], [1.497, 4.482, 15.755], [3.538, 5.535, 19.191], [9.8, 6.564, 16.878], [2.794, 2.658, 19.638], [2.674, 8.75, 13.392], [9.138, 2.749, 23.888], [6.697, 2.746, 23.942], [2.597, 0.994, 23.523], [6.378, 0.997, 22.124], [7.173, 7.272, 16.806], [7.844, 4.496, 23.516], [2.019, 4.588, 20.186], [1.448, 9.743, 23.948], [0.011, 2.746, 22.419], [9.1, 1.002, 21.932], [8.562, 6.923, 15.399], [9.8, 3.492, 18.512], [2.216, 0.088, 18.041], [10.436, 9.952, 16.381], [8.238, 2.486, 19.549], [2.597, 7.993, 23.525], [10.27, 10.347, 20.1], [1.783, 4.464, 13.701], [5.259, 6.247, 22.415], [6.374, 4.497, 22.125], [7.844, 7.995, 23.517], [5.987, 8.751, 12.415], [4.606, 2.587, 18.645], [3.85, 0.997, 21.938], [3.245, 3.186, 13.614], [6.698, 6.247, 23.941], [3.891, 9.749, 23.895], [1.215, 1.208, 19.55], [3.849, 8.0, 21.938], [9.827, 6.843, 18.82], [7.847, 0.997, 23.515], [1.126, 0.995, 22.134], [0.013, 9.744, 22.418], [0.573, 6.07, 20.316], [6.99, 4.259, 19.939], [0.371, 2.989, 20.306], [5.26, 2.746, 22.416], [1.142, 4.587, 18.297], [6.764, 1.824, 16.493], [5.665, 5.905, 20.207], [1.124, 4.497, 22.138], [1.45, 6.244, 23.956], [3.893, 6.247, 23.892], [0.083, 1.742, 18.079], [6.698, 9.747, 23.943], [4.79, 0.749, 18.092], [9.387, 5.523, 14.181], [9.095, 4.502, 21.933], [3.846, 4.5, 21.935], [9.139, 6.246, 23.896], [8.689, 5.138, 19.2], [1.126, 7.99, 22.136], [3.961, 10.358, 16.553], [5.259, 9.747, 22.419], [5.325, 6.893, 16.035], [6.656, 9.853, 20.058], [6.375, 7.997, 22.126], [7.728, 0.076, 17.842], [1.06, 4.87, 11.945], [8.407, 0.391, 15.585], [4.731, 6.248, 19.237], [8.64, 3.852, 16.823], [5.381, 8.995, 16.5], [9.179, 3.93, 13.65], [2.19, 6.421, 13.98], [6.158, 4.902, 15.855], [9.307, 9.846, 15.598], [2.944, 7.499, 13.801], [2.731, 0.765, 12.738], [7.651, 0.773, 16.649], [8.568, 9.091, 12.112], [3.529, 6.041, 16.506], [6.167, 3.872, 18.175], [4.353, 7.36, 14.16], [1.288, 9.298, 17.258], [0.117, 3.162, 13.984], [7.14, 3.546, 16.135], [2.523, 8.848, 16.218], [9.082, 8.721, 14.912], [4.001, 1.018, 15.014], [2.523, 4.756, 17.009]]}, "structure_after_r2SCAN": {"cell_angstrom": [10.5, 10.5, 29.0], "elements": "O O O O O Si Si O O O O O O O Si O O Si O O O Si Si Si Si O O Si O O O Si O Si O O O O O O O Si O O O Si O Si O O Si Si O O Si O Si O O Si Si O O O Si O Si O O Si O Si O O O O Hf Hf O Hf Hf O O O O O O O O Hf O O Hf Hf O Hf O Hf Hf O O O Hf O Hf Hf O Hf O Hf O O O O Hf O Hf Hf O Hf O Hf O Hf O O O O O O O O O O O O O O O Hf Hf Hf O O O O O B O O V O O B B O B O O O O V O V O O O V", "tags": "000100001100000111100001011101001111100100100110101111101101001110011110211212212211111222212122211111211222112122121222111211122212112221212112111111111111111111111111", "positions_angstrom": [[8.595, 2.858, 5.044], [7.49, 2.323, 7.355], [4.572, 2.184, 7.639], [5.078, 6.429, 11.767], [8.938, 7.068, 8.296], [7.246, 3.088, 5.946], [4.482, 1.883, 6.05], [7.182, 4.684, 6.228], [7.01, 3.12, 11.276], [5.12, 10.345, 9.136], [0.291, 10.341, 7.709], [3.583, 8.041, 5.592], [9.866, 8.601, 6.003], [5.073, 6.066, 6.157], [10.054, 2.414, 5.647], [9.199, 3.984, 11.889], [2.551, 6.938, 11.31], [4.383, 1.321, 8.996], [2.91, 0.768, 9.234], [5.875, 2.416, 5.366], [7.478, 7.368, 6.194], [3.532, 6.531, 6.196], [8.811, 2.454, 8.277], [5.681, 7.328, 12.979], [6.568, 6.095, 6.731], [8.715, 3.711, 9.273], [2.877, 9.474, 10.822], [3.899, 1.676, 13.514], [2.935, 6.519, 7.717], [3.593, 5.254, 9.736], [10.207, 0.818, 5.309], [3.209, 9.513, 6.18], [5.729, 2.812, 20.35], [10.085, 8.862, 11.473], [7.88, 3.288, 14.408], [1.18, 8.029, 18.374], [8.999, 1.146, 9.211], [2.65, 5.409, 5.383], [6.499, 6.269, 8.352], [4.993, 2.184, 10.222], [4.184, 0.282, 5.805], [2.167, 3.931, 5.924], [1.024, 5.73, 9.492], [8.343, 9.506, 7.821], [10.048, 2.59, 7.257], [7.655, 6.856, 9.339], [5.342, 1.681, 12.786], [9.527, 10.202, 8.719], [7.82, 5.731, 10.527], [0.786, 3.398, 5.22], [3.959, 6.673, 10.517], [2.286, 9.829, 12.236], [10.024, 9.32, 9.943], [4.317, 7.953, 9.643], [1.124, 6.22, 11.05], [2.064, 4.099, 7.558], [3.656, 9.548, 9.325], [0.66, 9.763, 12.269], [1.741, 9.798, 5.585], [8.096, 4.142, 10.679], [8.673, 8.107, 7.027], [3.147, 9.31, 7.782], [10.462, 7.273, 11.481], [6.782, 6.882, 14.13], [7.179, 9.302, 11.354], [3.262, 2.797, 5.519], [2.335, 5.307, 8.629], [7.255, 8.242, 10.11], [6.914, 0.394, 11.146], [6.072, 1.788, 11.335], [8.599, 8.14, 18.955], [0.245, 10.005, 6.119], [4.041, 2.735, 23.864], [3.629, 3.408, 17.062], [5.283, 7.198, 18.328], [1.6, 2.734, 23.925], [8.484, 0.463, 19.877], [2.749, 4.483, 23.499], [9.249, 7.983, 21.911], [6.837, 8.712, 18.305], [0.161, 6.233, 22.401], [9.29, 9.738, 23.861], [1.617, 4.524, 15.754], [3.707, 5.488, 19.131], [9.945, 6.579, 16.806], [2.948, 2.662, 19.615], [2.732, 8.761, 13.4], [9.289, 2.738, 23.863], [6.848, 2.735, 23.918], [2.748, 0.983, 23.498], [6.529, 0.986, 22.1], [7.343, 7.336, 16.719], [7.995, 4.485, 23.492], [2.154, 4.586, 20.161], [1.6, 9.732, 23.924], [0.162, 2.735, 22.395], [9.252, 0.992, 21.907], [8.726, 6.983, 15.319], [9.953, 3.464, 18.468], [2.388, 0.04, 18.068], [10.601, 9.906, 16.467], [8.408, 2.472, 19.526], [2.748, 7.982, 23.501], [10.452, 10.334, 20.079], [1.885, 4.476, 13.694], [5.411, 6.236, 22.391], [6.525, 4.486, 22.101], [7.996, 7.984, 23.493], [6.045, 8.784, 12.411], [4.756, 2.635, 18.617], [4.001, 0.986, 21.913], [3.342, 3.197, 13.626], [6.849, 6.236, 23.916], [4.042, 9.738, 23.87], [1.39, 1.206, 19.533], [4.0, 7.989, 21.914], [9.993, 6.812, 18.748], [7.998, 0.986, 23.49], [1.277, 0.984, 22.109], [0.164, 9.733, 22.394], [0.724, 6.068, 20.308], [7.158, 4.25, 19.914], [0.526, 2.982, 20.284], [5.411, 2.735, 22.392], [1.272, 4.601, 18.282], [6.952, 1.837, 16.475], [5.808, 5.883, 20.195], [1.275, 4.486, 22.113], [1.602, 6.233, 23.931], [4.044, 6.236, 23.867], [0.268, 1.725, 18.056], [6.85, 9.736, 23.919], [4.935, 0.802, 18.069], [9.487, 5.535, 14.116], [9.246, 4.491, 21.908], [3.998, 4.489, 21.911], [9.29, 6.234, 23.872], [8.864, 5.121, 19.16], [1.277, 7.98, 22.112], [4.104, 10.383, 16.548], [5.41, 9.736, 22.395], [5.48, 6.916, 15.974], [6.855, 9.831, 20.028], [6.527, 7.986, 22.102], [7.899, 0.075, 17.805], [1.12, 4.898, 11.971], [8.647, 0.432, 15.584], [4.901, 6.206, 19.196], [8.822, 3.847, 16.781], [5.51, 9.01, 16.517], [9.301, 3.936, 13.587], [2.315, 6.424, 13.99], [6.335, 4.934, 15.856], [9.52, 9.866, 15.604], [3.04, 7.519, 13.801], [2.784, 0.776, 12.771], [7.846, 0.795, 16.617], [8.618, 9.116, 12.11], [3.695, 6.047, 16.469], [6.334, 3.896, 18.164], [4.46, 7.405, 14.146], [1.48, 9.237, 17.28], [0.232, 3.172, 13.97], [7.314, 3.563, 16.085], [2.701, 8.846, 16.203], [9.314, 8.766, 14.868], [4.106, 1.033, 15.015], [2.669, 4.788, 16.99]]}, "run_times": ["melt and quench of 2 cells with the learned potential PET-MAD, 64 runs (168 atoms): 3,073 to 8,856 s each on 4 vCPUs (AMD EPYC, Intel Xeon).", "r²SCAN relaxation, 128 runs (168 atoms): 133 to 904 s each on 16 vCPUs (AMD EPYC, Intel Xeon).", "HSE06 single point, 4 runs (168 atoms): 426 to 1,150 s each on 16 vCPUs (AMD EPYC, Intel Xeon)."]}